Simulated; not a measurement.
{"formula": "C4H16N2O10", "space_group": "P-1", "property": "Bader charges", "method": {"name": "r²SCAN+rVV10, with Bader's analysis of the density", "program": "our DFT code", "known_error": "In our tests on over 100 crystals, our DFT code's and VASP's mean charges of an element differed by 0.01 e in the median, and by about 0.3 e at most, in perchlorates, where our DFT code's match a calculation with all the electrons."}, "notes": ["Sites are numbered by element in the order of the structure's list, and are given only where an element's atoms differ by 0.05 e or more.", "A Bader charge is not an oxidation state: in a salt it's usually smaller, and in an alloy it also counts how the atoms share the space.", "Our own script averages the atoms' charges, and gives any maximum of the density on a bond between two like atoms of a non-metal or metalloid to those atoms.", "The remaining notes are on the crystal's structure and ground state.", "In a crystal of molecules, the gap in r²SCAN+rVV10 was typically 35 to 45% narrower than by G₀W₀ in our tests."], "structure": {"cell": {"a": 7.041, "b": 7.936, "c": 9.473, "alpha": 79.72, "beta": 73.2, "gamma": 88.38}, "sites": [["C", "2i", 0.1015, 0.2135, 0.1264], ["C", "2i", 0.1732, 0.0414, 0.0869], ["C", "2i", 0.3077, 0.7295, 0.4501], ["C", "2i", 0.3648, 0.5619, 0.3956], ["H", "2i", 0.0489, 0.7671, 0.8836], ["H", "2i", 0.1042, 0.699, 0.1998], ["H", "2i", 0.0955, 0.2156, 0.2422], ["H", "2i", 0.0935, 0.0591, 0.6832], ["H", "2i", 0.1922, 0.4425, 0.6599], ["H", "2i", 0.1508, 0.751, 0.4602], ["H", "2i", 0.2036, 0.4634, 0.0768], ["H", "2i", 0.2307, 0.2471, 0.4588], ["H", "2i", 0.2108, 0.3805, 0.9228], ["H", "2i", 0.3287, 0.7256, 0.5601], ["H", "2i", 0.3479, 0.8393, 0.956], ["H", "2i", 0.3808, 0.3266, 0.0147], ["H", "2i", 0.3505, 0.988, 0.3547], ["H", "2i", 0.4386, 0.1089, 0.6356], ["H", "2i", 0.4588, 0.8543, 0.2363], ["H", "2i", 0.5017, 0.6324, 0.7629], ["O", "2i", 0.0847, 0.5729, 0.2306], ["O", "2i", 0.098, 0.9116, 0.1852], ["O", "2i", 0.1196, 0.4497, 0.7668], ["O", "2i", 0.1755, 0.1295, 0.4681], ["O", "2i", 0.2194, 0.0442, 0.6032], ["O", "2i", 0.2978, 0.4271, 0.4898], ["O", "2i", 0.2984, 0.0365, 0.9639], ["O", "2i", 0.384, 0.7183, 0.9425], ["O", "2i", 0.47, 0.566, 0.2639], ["O", "2i", 0.4913, 0.7526, 0.7829], ["N", "2i", 0.2328, 0.3552, 0.0278], ["N", "2i", 0.426, 0.8751, 0.3443]], "relaxed_in": "r²SCAN+rVV10", "starting_structure": "a measured one from the Crystallography Open Database"}, "values": {"mean_charges_e": {"C": 1.02, "H": 0.46, "O": -0.91, "N": -1.15}, "charges_of_unlike_sites_e": {"C1": 0.29, "C2": 1.75, "C3": 0.27, "C4": 1.76, "H1": 0.1, "H2": 0.64, "H3": 0.1, "H4": 0.64, "H5": 0.65, "H6": 0.12, "H7": 0.51, "H8": 0.64, "H9": 0.52, "H10": 0.1, "H11": 0.64, "H12": 0.51, "H13": 0.51, "H14": 0.52, "H15": 0.49, "H16": 0.63, "O1": -0.65, "O2": -1.28, "O3": -0.67, "O4": -0.65, "O5": -0.67, "O6": -1.28, "O7": -1.26, "O8": -0.68, "O9": -1.26, "O10": -0.67}, "mean_basin_volumes_Å3": {"C": 6.2, "H": 2.9, "O": 15.3, "N": 12.3}}, "ground_state": {"method": "r²SCAN+rVV10", "program": "our DFT code", "energy_above_hull_meV_per_atom": 358, "magnetic_order": "none"}, "notes_on_the_results": {"notes": ["The remaining notes are on the crystal's structure and ground state.", "Its volume ends 6% smaller than in the measured structure from which it began. The calculation leaves out thermal and zero-point expansion."]}, "run_times": {"this_property": ["Our DFT code, r²SCAN+rVV10 single point with Bader charges (64 atoms, 96 k-points): 55 s on 16 vCPUs (Intel Xeon)."]}}